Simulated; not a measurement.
{"formula": "SrCu3O4", "space_group": "P4/mmm", "property": "surface energy and work function", "of": {"face": "(0 0 1)", "termination": "half a plane of Sr, with Cu3O4 at 1.78 Å beneath it as cut"}, "method": {"name": "r²SCAN on a slab", "program": "dft", "known_error": "In our r²SCAN tests on four faces of Fe and Ni, work functions were 0.25 to 1.0 eV too low, and Fe's mean surface energy matched measurement; other magnets' are untested."}, "notes": ["The slab was started in the crystal's magnetic order, and no other was tried at the face.", "The surface stress is rough: in our test on one face of a metal, it went from 0.8 to 1.9 N/m with the mesh and the thickness.", "The moments are sizes, for each element's outermost atoms, however deep those lie. Each is within a sphere whose radius is about 0.4 of its atom's shortest bond, so a change in that bond at the face changes the value by that alone.", "The cut leaves half of one plane on each side, and a face that ends in a whole plane can have very different values.", "The cut breaks 13.4 Sr–O (2.63 Å) bonds per nm², for the two new faces together.", "The slab is bare and stoichiometric. A learned potential (PET-OMat) chose its cut and starting positions, from which r²SCAN relaxed it. A reconstruction may have been missed, and no other thickness was tried.", "The remaining notes are on the crystal's structure and ground state.", "Without a U, r²SCAN can turn an insulating oxide or halide with moments into a metal.", "r²SCAN can give a metal moments that are too large, or that the real one lacks, and can choose the wrong order."], "caution": "Some of these results are doubtful; see the notes after them.", "structure": {"cell": {"a": 5.461, "c": 3.56}, "sites": [["Sr", "1a", 0, 0, 0], ["Cu", "1d", 0.5, 0.5, 0.5], ["Cu", "2e", 0, 0.5, 0.5], ["O", "4k", 0.2509, 0.2509, 0.5]], "relaxed_in": "r²SCAN", "starting_structure": "a calculated one from the Open Quantum Materials Database", "slab": {"atoms": 64, "thickness_A": 14.2, "surface_cell": {"a": 7.72, "b": 7.72, "gamma": 90.0}}}, "values": {"surface_energy_J_per_m2": 0.68, "work_function_eV": 2.06, "tensile_surface_stress_averaged_over_directions_N_per_m": -0.2, "outer_atoms_move_out_from_slab_middle_A": {"Sr": -0.24}, "moment_within_spheres_of_topmost_atoms_μB": {"Cu": 0.54}, "their_moment_within_spheres_in_the_crystal_μB": {"Cu": 0.53}}, "ground_state": {"method": "r²SCAN", "program": "dft", "energy_above_hull_meV_per_atom": 38, "magnetic_order": "antiferromagnetic", "kind_of_order_is_decided_in_this_method": false}, "notes_on_the_results": {"notes": ["Those differ slightly, which adds to the error of any difference between the runs, and can by itself fail a check.", "Another cut of this face gives 0.81 J/m², as the mean of its two sides.", "The remaining notes are on the crystal's structure and ground state.", "Another structure of this formula, one built by analogy in space group Cmmm, lies 11 meV per atom below the crystal.", "The magnetic order is undecided, since the lowest states are too close to rank with confidence."]}, "run_times": {"this_property": ["The learned potential PET-OMat, first guess at the structure, which DFT may not use (16 atoms): 9 s on 4 vCPUs (AMD EPYC).", "The learned potential PET-OMat, screening and relaxations of candidate slabs, 4 runs: from 47 s (at most 96 atoms, 1 face) to 6.2 min (at most 96 atoms, 10 faces) on 16 vCPUs (AMD EPYC), summing to 14 min.", "r²SCAN relaxation in a fixed cell (32 atoms, 49 k-points, spin-polarised, cell with vacuum, 5 steps): 6.8 min on 16 vCPUs (AMD EPYC).", "r²SCAN single point (32 atoms, 100 k-points, spin-polarised, cell with vacuum): 5.6 min on 16 vCPUs (AMD EPYC).", "r²SCAN single point, 7 runs (spin-polarised): from 27 s (16 atoms, 10×10×10 k-mesh) to 4.0 min (48 atoms, 56 k-points, cell with vacuum) on 16 vCPUs, summing to 12 min.", "r²SCAN relaxation in a fixed cell, 3 runs (spin-polarised, cell with vacuum): from 75 s (48 atoms, 30 k-points, 7 steps) to 2.4 min (64 atoms, 25 k-points, 5 steps) on 16 vCPUs (AMD EPYC), summing to 5.2 min.", "r²SCAN single point with band energies (32 atoms, 80 k-points, bands at 22 k-points, spin-polarised, cell with vacuum): 4.8 min on 16 vCPUs (Intel Xeon).", "Together these used 13 vCPU-hours.", "These runs were for 4 cuts of its faces together."]}}